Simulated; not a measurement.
{"formula": "CdAu2O4", "space_group": "I4_1/a", "property": "spin–orbit splittings at the band edges", "method": {"name": "r²SCAN with spin–orbit coupling", "program": "dft", "known_error": "In our tests on 11 semiconductors with no atom heavier than tellurium, r²SCAN's split-off energies were typically 5% under the measured ones (in Carrier and Wei, arXiv:cond-mat/0403409), while its gaps are usually too narrow, and its spin splittings have had only one test against measurement (Sakano et al., arXiv:1205.3005)."}, "notes": ["The bands, and so the gap, were made self-consistent with spin–orbit coupling, with no atom moved.", "The crystal has an inversion, which with time reversal keeps every level twofold, so no band's spins are split.", "Coordinates of k are in the reciprocal axes of the conventional cell.", "The remaining notes are on the crystal's structure and ground state.", "The gap of an oxide of Zn, Cd, In or tetravalent Sn in r²SCAN is often half the real one."], "structure": {"origin_choice": 2, "cell": {"a": 5.941, "c": 10.09}, "sites": [["Cd", "4a", 0, 0.25, 0.125], ["Au", "8d", 0, 0, 0.5], ["O", "16f", 0.1634, 0.0482, 0.3281]], "relaxed_in": "r²SCAN", "starting_structure": "a guess, made by putting other elements into another crystal's structure, and relaxing or resizing it with learned potentials"}, "values": {"r²SCAN_gap_without_the_coupling_eV": 1.74, "r²SCAN_gap_with_the_coupling_eV": 1.75, "valence_top_at": "Γ", "conduction_bottom_at": "near k = (0, 0, 0.17)", "valence_spin_splitting_meV": 0, "valence_spin_splitting_coefficient_α_eV_Å": 0, "conduction_spin_splitting_meV": 0, "conduction_spin_splitting_coefficient_α_eV_Å": 0}, "ground_state": {"method": "r²SCAN", "program": "dft", "energy_above_hull_meV_per_atom": 0, "magnetic_order": "none"}, "notes_on_the_results": {"notes": ["Without the coupling, neither edge is a threefold level that lies clear of the other bands, so no split-off energy is given."]}, "run_times": {"this_property": ["r²SCAN+SOC single point with band energies (14 atoms, 4×4×4 k-mesh, with a search for the band edges over many further k-points): 11 s on 16 vCPUs (Intel Xeon)."]}}